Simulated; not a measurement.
{"formula": "CoPdO2", "space_group": "R-3m", "property": "magnetic ground state among collinear orders", "method": {"name": "r²SCAN+U (U = 2.3 eV on Co)", "program": "dft", "known_error": "On oxides and halides with a U in our tests, it told rightly whether a magnet has a net moment or is an antiferromagnet in 158 of 184, missed measured ordered moments by 0.3 μB on average, and gave an order to 10 of 11 that really have none."}, "caution": "Some of these results are doubtful; see the notes after them.", "values": {"magnetic_order": "none", "kind_of_order_is_decided_in_this_method": true, "net_moment_μB_per_formula_unit": 0.0, "list_of_orders": [{"order": "no moments", "energy_meV_per_magnetic_atom": 0}, {"order": "spins opposed in 2/3 of the Co–Co pairs at 2.83 Å and 1/3 at 6.14 Å (2.0 μB on Co)", "energy_meV_per_magnetic_atom": 814}, {"order": "spins opposed in 2/3 of the Co–Co pairs at 2.83 Å and 2/3 at 6.14 Å (2.0 μB on Co)", "energy_meV_per_magnetic_atom": 833}, {"order": "parallel spins (2.8 μB on Co)", "energy_meV_per_magnetic_atom": 1265}]}, "structure": {"cell": {"a": 2.829, "c": 17.763}, "sites": [["Co", "3a", 0, 0, 0], ["Pd", "3b", 0, 0, 0.5], ["O", "6c", 0, 0, 0.3877]], "relaxed_in": "r²SCAN+U (U = 2.3 eV on Co)", "starting_structure": "a calculated one from the Materials Project"}, "measured": ["Measurements find no magnetic order, by magnetic susceptibility and heat capacity, on aligned single crystals (Takatsu et al., arXiv:1307.6503, 2013)."], "ground_state": {"method": "r²SCAN+U", "program": "dft", "energy_above_hull_meV_per_atom": 0}, "notes_on_the_results": {"notes": ["By their coarse meshes of k-points, the list's energies can be several meV off.", "This is the lowest state found from 12 collinear starts. The list's distances and energies, per Co, are from rougher runs with fewer k-points, on the structure relaxed from parallel spins. With the two compared states relaxed and with the full k-points, this state lies 819 meV per Co below parallel spins. The list leaves out further states, from +1276 up.", "A run that starts from free atoms' orbitals, with high parallel spins, ends instead in another metallic state with moments of 1.9 μB. Before DFT's relaxation, which may have begun from a structure that a learned potential had relaxed, that lies 196 meV per atom above the lowest state that a search of the orbitals finds.", "The crystal comes out as a metal with its U, which suits insulators: a U favours moments, and an order of charges or orbitals that would open a gap can be missed."]}}